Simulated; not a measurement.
{"formula": "Ca2Cu2Sn3", "space_group": "C2/m", "property": "orbital make-up of the electronic states", "method": {"name": "r²SCAN, with Löwdin's projections of the states", "program": "our DFT code", "known_error": "In our tests on 61 crystals, our DFT code and VASP agreed within 0.05 eV on a centre and 1 point on a share nine times in ten, but another choice of orbitals often changes a share by 10 to 60% of itself, and typically moves a centre by 0.1 eV, or by 0.3 for an early metal's d and 0.7 for a metal's p."}, "notes": ["Our DFT code projects the states on free atoms' orbitals, made orthogonal by Löwdin's method, and our own script averages over energy, so counts and shares are approximate.", "A shell's centre is the mean energy of the middle 80% of its filled states, over all its element's atoms, and its marks are the means around their 10% and 90% points. Its count includes its share of the bonds, so a formally empty shell has one too.", "Energies are from the Fermi level, and states are counted down to −12 eV, or −17 for Sn 5s and Sn 5p. A shell may have gaps between its marks, so its centre is a mean and needn't be a level. Weight in a distant band can pull a mark far out, and the centre too.", "Densities of states are of both spins, and are converged to about 5%, except beside narrow peaks and in dips. Those at the Fermi level are averaged over about 0.1 eV, so beside a steep edge they take in its tail.", "The rest of the states lies in shells that aren't named, such as most elements' outer s, or in no orbital, as between the atoms. Most metals' empty p shells aren't projected on, so their neighbours' counts and shares take in part of that weight.", "The empty d shell of Ca is projected on for the shares, and not for the counts.", "The d shell of Ca is wide enough to take in part of the neighbours' states, so its weight at the Fermi level can be too high.", "These states are calculated without spin–orbit coupling, which would split Sn 5p."], "values": {"filled_shells": {"Cu 3d": {"electrons_per_atom": 9.8, "centre_eV": -3.25, "lower_mark_eV": -3.8, "upper_mark_eV": -2.5}, "Sn 5s": {"electrons_per_atom": 1.6, "centre_eV": -7.23, "lower_mark_eV": -9.8, "upper_mark_eV": -1.9}, "Sn 5p": {"electrons_per_atom": 3.3, "centre_eV": -2.82, "lower_mark_eV": -6.4, "upper_mark_eV": -0.6}}, "states_at_the_fermi_level_per_eV_per_atom": 0.48, "mean_states_per_eV_per_atom_in_ranges_from_the_fermi_level": {"−1.5 to 0 eV": 0.48, "−0.3 to 0 eV": 0.44, "0 to 0.3 eV": 0.44, "0 to 1.5 eV": 0.36}, "shares_at_the_fermi_level_percent": {"Sn 5p": 40, "Ca 3d": 30, "Sn 5s": 7, "Cu 3d": 7, "the rest": 16}, "states_at_the_fermi_level_per_eV_per_atom_of_its_element": {"Ca 3d": 0.49, "Cu 3d": 0.11, "Sn 5s": 0.077, "Sn 5p": 0.45}}, "structure": {"cell": {"a": 10.875, "b": 4.239, "c": 7.583, "beta": 113.97}, "sites": [["Ca", "4i", 0.3517, 0, 0.2061], ["Cu", "4i", 0.3558, 0, 0.7587], ["Sn", "2a", 0, 0, 0], ["Sn", "4i", 0.1237, 0, 0.4528]], "relaxed_in": "r²SCAN", "starting_structure": "a calculated one from the Alexandria database"}, "ground_state": {"method": "r²SCAN", "program": "our DFT code", "energy_above_hull_meV_per_atom": 125, "magnetic_order": "none"}, "notes_on_the_results": {"notes": ["Within 1.5 eV of the Fermi level the density of states, per eV and atom and averaged over about 0.1 eV, is highest (0.66) at −1.35 eV. Within 1.5 eV of the Fermi level it is lowest (0.29) at +0.85 eV.", "The remaining notes are on the crystal's structure and ground state.", "Another structure of this formula, one from Alexandria in space group Cmcm, lies 83 meV per atom below the crystal."]}, "run_times": {"this_property": ["Our DFT code, r²SCAN single point with density of states, 2 runs (7 atoms, 405 k-points, 2,890-point k-mesh for the density of states): 38 to 50 s each on 16 vCPUs (Intel Xeon).", "Of these, the runs added for the analysis of the shells (methods run: r²SCAN) used 10 vCPU-minutes.", "Of these, the runs added for the analysis of the Fermi level (methods run: r²SCAN) used 13 vCPU-minutes.", "A calculation may also rest on runs that weren't added for it."]}}